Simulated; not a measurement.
{"formula": "HgBeSe2", "space_group": "I-42d", "property": "electric field gradients and quadrupole couplings", "method": {"name": "r²SCAN", "program": "dft", "known_error": "These runs use's own PAW data, which differ from the ground state's."}, "notes": ["The gradients are for atoms at rest. Vzz is the tensor's principal value of largest size. A coupling is the size of eQVzz/h, for the isotope's tabulated quadrupole moment Q (Stone, IAEA, INDC(NDS)-0833, 2021).", "Spin–orbit coupling is left out, which can move the gradients at and beside Hg. In our tests it moved some heavy elements' by next to nothing, and Bi's in Bi₂Se₃ by over half.", "We haven't compared a gradient at Hg with measurement, so the known error doesn't cover it.", "The remaining notes are on the crystal's structure and ground state.", "The gap in r²SCAN is typically 20 to 30% too narrow, by our tests."], "structure": {"cell": {"a": 5.743, "c": 10.849}, "sites": [["Hg", "4a", 0, 0, 0], ["Be", "4b", 0, 0, 0.5], ["Se", "8d", 0.3128, 0.25, 0.125]], "relaxed_in": "r²SCAN", "starting_structure": "a calculated one from the Alexandria database"}, "values": {"sites": {"Hg": {"Vzz_1e21_V_per_m2": 11.3, "asymmetry": 0.0, "Vzz_axis": "along c", "isotope": "201Hg", "quadrupole_coupling_size_MHz": 106, "highest_NQR_line_MHz": 52.9}, "Be": {"Vzz_1e21_V_per_m2": -0.054, "asymmetry": 0.0, "isotope": "9Be", "quadrupole_coupling_size_MHz": 0.069, "highest_NQR_line_MHz": 0.034}, "Se": {"Vzz_1e21_V_per_m2": -6.1, "asymmetry": 0.02}}}, "ground_state": {"method": "r²SCAN", "program": "dft", "energy_above_hull_meV_per_atom": 30, "magnetic_order": "none"}, "run_times": {"this_property": ["r²SCAN single point with electric field gradients (8 atoms, 245 k-points): 10 s on 4 vCPUs (Intel Xeon)."]}}